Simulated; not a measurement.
{"formula": "MnFe2Ni9", "space_group": "P4/mmm", "property": "relaxed structure and formation energy", "method": {"name": "r²SCAN", "program": "dft", "known_error": "On magnetic metals in our tests, it missed measured formation enthalpies by 0.08 eV per atom and volumes by 2% on average."}, "notes": ["A learned potential took the relaxation's first steps, and DFT finished it. No distortion of lower symmetry was looked for, except any that an order of spins or orbitals brings, so the crystal may be unstable against one.", "The hull is built from a list of measured and predicted phases of these elements, in the same method. Most of those were relaxed by a learned potential and then loosely by DFT, which in a few left the potential's cell as it was.", "In our tests the cohesive energies of 22 transition metals missed by 0.4 eV per atom on average, and a compound carries its elements' errors in proportion.", "The states at the Fermi level are averaged over about 0.1 eV.", "A label such as Ni1 counts that element's sites, in the structure's order.", "Our list of phases has no other structure of this formula, so none was compared.", "r²SCAN puts the magnetic metals Cr, Fe and Co too low in energy beside many of their compounds, so one that has been made can seem unstable, most of all where that element is among its competing phases. In our tests, the formation energies of CoSb, Co₂P, Zr₂Co, HfCo₂, FeGe, FeSi and Cr₃Si lay about 0.1 to 0.2 eV per atom above measured ones, but those of Pt's alloys with Cr or Fe (CrPt₃, FePt, FePt₃ and Fe₃Pt) lay about as far below.", "r²SCAN can give a metal moments that are too large, or that the real one lacks, and can choose the wrong order."], "values": {"formation_energy_eV_per_atom": -0.164, "energy_above_hull_meV_per_atom": 0, "cohesive_energy_eV_per_atom": 4.7, "band_gap_eV": 0.0, "states_at_fermi_level_per_eV_per_atom": 0.46, "unenhanced_sommerfeld_coefficient_mJ_per_K2_per_mol_of_atoms": 1.09, "density_g_per_cm3": 8.77, "volume_Å3_per_atom": 10.96, "magnetic_order": "ferromagnetic", "kind_of_order_is_decided_in_this_method": true, "net_moment_μB_per_formula_unit": 16.31, "dimensions_of_bonding": 3, "is_polar": false, "nearest_neighbours_Å": {"Fe–Ni": 2.46, "Ni–Ni": 2.48, "Mn–Ni": 2.49}, "neighbours": {"Mn": "12 Ni (4 at 2.49 and 8 at 2.52 Å) [cuboctahedron]", "Fe": "12 Ni (4 at 2.46 and 8 at 2.49 Å) [cuboctahedron]", "Ni1": "4 Mn at 2.49 Å and 8 Ni at 2.52 Å [cuboctahedron]", "Ni2": "8 Ni (4 at 2.48 and 4 at 2.49 Å) and 4 Fe at 2.49 Å [cuboctahedron]", "Ni3": "8 Ni at 2.48 Å and 4 Fe at 2.49 Å [cuboctahedron]", "Ni4": "2 Fe at 2.46 Å, 8 Ni (2 at 2.48, 4 at 2.49 and 2 at 2.52 Å) and 2 Mn at 2.52 Å [cuboctahedron]"}, "shortest_distances_of_other_pairs_Å": {"Fe–Fe": 3.52, "Mn–Mn": 3.53, "Mn–Fe": 3.53}, "lowest_mixture_of_other_formulas": [{"formula": "MnFe3Ni12", "space_group": "P4/mmm", "share_of_atoms": 0.667, "formation_energy_eV_per_atom": -0.155, "structure_is_from": "Alexandria"}, {"formula": "MnFeNi6", "space_group": "P4/mmm", "share_of_atoms": 0.333, "formation_energy_eV_per_atom": -0.178, "structure_is_by_analogy": true}], "energy_above_that_mixture_meV_per_atom": -2}, "structure": {"cell": {"a": 3.526, "c": 10.581}, "sites": [["Mn", "1a", 0, 0, 0], ["Fe", "2g", 0, 0, 0.3334], ["Ni", "1c", 0.5, 0.5, 0], ["Ni", "2e", 0, 0.5, 0.5], ["Ni", "2h", 0.5, 0.5, 0.3353], ["Ni", "4i", 0, 0.5, 0.1707]], "relaxed_in": "r²SCAN", "before_relaxation": {"source": "a calculated one from the Alexandria database", "space_group": "P4/mmm", "cell": {"a": 3.554, "c": 10.669}, "sites": [["Mn", "1a", 0, 0, 0], ["Fe", "2g", 0, 0, 0.3332], ["Ni", "1c", 0.5, 0.5, 0], ["Ni", "2e", 0, 0.5, 0.5], ["Ni", "2h", 0.5, 0.5, 0.3348], ["Ni", "4i", 0, 0.5, 0.1701]]}}, "notes_on_the_results": {"notes": ["The formation energy is relative to antiferromagnetic δ-Mn (lower in r²SCAN than its usual form), ferromagnetic bcc Fe and ferromagnetic fcc Ni.", "The relaxed crystal is itself among the listed phases, one from Alexandria."]}, "run_times": {"relaxation_and_ground_state": ["The learned potential PET-OMat, first guess at the structure, which DFT may not use (12 atoms): 9 s on 4 vCPUs (AMD EPYC).", "r²SCAN single point, 7 runs (12 atoms, spin-polarised): from 23 s (100 k-points) to 2.3 min (400 k-points, light settings) on 4 vCPUs (AMD EPYC), summing to 10 min.", "r²SCAN single point, 13 runs (spin-polarised): from 12 s (24 atoms, 192 k-points, light settings) to 99 s (24 atoms, 392 k-points) on 16 vCPUs, summing to 10 min.", "r²SCAN relaxation, 2 runs (spin-polarised): 2.2 min (12 atoms, 288 k-points, 4 steps) and 5.5 min (24 atoms, 144 k-points, 6 steps) on 16 vCPUs (AMD EPYC).", "r²SCAN single point with band energies (12 atoms, 726 k-points, bands at 164 k-points, spin-polarised): 90 s on 16 vCPUs (AMD EPYC).", "Together these used 5.9 vCPU-hours."]}}